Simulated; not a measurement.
{"formula": "MnTa2O6", "space_group": "P4_2/mnm", "property": "magnetic ground state among collinear orders", "method": {"name": "r²SCAN+U (U = 1.7 eV on Mn)", "program": "dft", "known_error": "On oxides and halides with a U in our tests, it told rightly whether a magnet has a net moment or is an antiferromagnet in 158 of 184, missed measured ordered moments by 0.3 μB on average, and gave an order to 10 of 11 that really have none. Its competing phases and elements may have used any of our builds. Put on one zero, their energies agreed within 0.13 meV per atom in nine of ten, but about one magnetic run in fifty ended in another state."}, "notes": ["The moments are spins alone, and a site's is that within a sphere whose radius is about 0.4 of its atom's shortest bond.", "The values with spin–orbit coupling rest on a further run, with no atom moved and the spins started along c. All the others leave it out.", "In our tests on oxides of divalent Mn or Ni, the gap in r²SCAN with a U was mostly too narrow, by up to 1.8 eV."], "caution": "Some of these results are doubtful; see the notes after them.", "values": {"magnetic_order": "antiferromagnetic", "kind_of_order_is_decided_in_this_method": true, "net_moment_μB_per_formula_unit": 0.0, "site_moments_μB": {"Mn": [4.2, -4.2]}, "with_spin_orbit": {"sizes_of_spin_moments_μB": {"Mn": 4.2}}, "without_it_on_the_same_k_points": {"sizes_of_spin_moments_μB": {"Mn": 4.2}}, "list_of_orders": [{"order": "the ground state's order (spins opposed in half of the Mn–Mn pairs at 4.78 Å and half at 5.76 Å)", "energy_meV_per_magnetic_atom": -4.6}, {"order": "spins opposed in all of the Mn–Mn pairs at 4.78 Å and half at 5.76 Å", "energy_meV_per_magnetic_atom": -0.2}, {"order": "spins opposed in none of the Mn–Mn pairs at 4.78 Å and all at 5.76 Å", "energy_meV_per_magnetic_atom": -0.1}, {"order": "spins opposed in none of the Mn–Mn pairs at 4.78 Å and half at 5.76 Å", "energy_meV_per_magnetic_atom": -0.1}, {"order": "parallel spins", "energy_meV_per_magnetic_atom": 0}]}, "structure": {"cell": {"a": 4.78, "c": 9.317}, "sites": [["Mn", "2a", 0, 0, 0], ["Ta", "4e", 0, 0, 0.3324], ["O", "4f", 0.3151, 0.3151, 0], ["O", "8j", 0.293, 0.293, 0.3182]], "relaxed_in": "r²SCAN+U (U = 1.7 eV on Mn)", "starting_structure": "a calculated one from the Materials Project"}, "ground_state": {"method": "r²SCAN+U", "program": "dft", "energy_above_hull_meV_per_atom": 10}, "notes_on_the_results": {"notes": ["By their coarse meshes of k-points, the list's energies can be several meV off.", "The crystal lies 10 meV per atom above another structure of this formula, a measured one (COD 8103683) in space group Pbcn.", "Spins are opposed in half of the Mn–Mn pairs at 4.78 Å and in half at 5.76 Å. The spins form (100) layers 2.4 Å apart, two up and two down.", "This is the lowest state found from five collinear starts. The list's distances and energies, per Mn, are from rougher runs with fewer k-points, on the structure relaxed from parallel spins. With the full k-points, and relaxed only where that promised a gain, this state lies 4.6 meV per Mn below parallel spins. Relaxing this order promised next to no gain, so its structure is the one to which the parallel start relaxed."]}}